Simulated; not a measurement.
{"formula": "TaNbO5", "space_group": "Cc", "property": "Raman spectrum", "method": {"name": "harmonic modes at Γ, from force constants, Born charges and Raman tensors by perturbation theory in r²SCAN, with Placzek's formula for a powder's areas at 532 nm and 300 K, off resonance", "program": "The DFT code, with our own scripts for the modes, their symmetries and their areas", "known_error": "In our tests on 40 insulators, half of 110 measured Raman lines were met within 1.4%, and nine in ten within 7%; the line of largest area was the one that is measured strongest in 8 of 10 crystals (whose spectra we took from memory), and no efficiency was set against a measured one."}, "notes": ["Strongest means of largest area. Widths aren't calculated, and a narrow line may stand taller.", "Only a few kinds of bond are examined in naming a mode's motion, so it may also stretch others.", "Stability away from Γ wasn't calculated.", "The values leave out spin–orbit coupling.", "The remaining notes are on the crystal's structure and ground state.", "Another structure of this formula, one from our own calculations in space group P-1, lies 47 meV per atom below the crystal.", "In a wide-gap oxide of Ti, V, Nb, Ta, Mo or W, the gap in r²SCAN is typically 0 to 15% below the measured edge of absorption, by our tests."], "structure": {"cell": {"a": 8.301, "b": 6.425, "c": 7.726, "beta": 117.77}, "sites": [["Ta", "4a", 0, 0.0145, 0], ["Nb", "4a", 0.0032, 0.4426, 0.3179], ["O", "4a", 0.0026, 0.0965, 0.2367], ["O", "4a", 0.0305, 0.2961, 0.9322], ["O", "4a", 0.2405, 0.4505, 0.3386], ["O", "4a", 0.2679, 0.0347, 0.6163], ["O", "4a", 0.4852, 0.2049, 0.0181]], "relaxed_in": "r²SCAN", "starting_structure": "a calculated one from the Alexandria database"}, "values": {"lines_allowed_by_symmetry": 39, "strongest_line_cm-1": 478, "strongest_line_percent_of_area": 14, "strongest_line_efficiency_1e-9_per_cm_per_sr": 330, "total_efficiency_1e-9_per_cm_per_sr": 2400, "lines": [{"frequency_cm-1": 70, "symmetry": "A′", "area_percent_of_strongest": 14, "kinetic_energy_and_motion": "Ta 53%, Nb 35%"}, {"frequency_cm-1": 96, "symmetry": "A″", "area_percent_of_strongest": 5, "kinetic_energy_and_motion": "O 92%"}, {"frequency_cm-1": 115, "symmetry": "A″", "area_percent_of_strongest": 26, "kinetic_energy_and_motion": "O 64%, Nb 26%"}, {"frequency_cm-1": 121, "symmetry": "A″", "area_percent_of_strongest": 9, "kinetic_energy_and_motion": "Nb 36%, O 36%, Ta 28%"}, {"frequency_cm-1": 140, "symmetry": "A′", "area_percent_of_strongest": 29, "kinetic_energy_and_motion": "Ta 42%, Nb 32%, O 26%"}, {"frequency_cm-1": 151, "symmetry": "A″", "area_percent_of_strongest": 1, "kinetic_energy_and_motion": "O 45%, Ta 40%, Nb 15%"}, {"frequency_cm-1": 156, "symmetry": "A′", "area_percent_of_strongest": 52, "kinetic_energy_and_motion": "O 64%, Ta 27%"}, {"frequency_cm-1": 190, "symmetry": "A″", "area_percent_of_strongest": 28, "kinetic_energy_and_motion": "O 77%"}, {"frequency_cm-1": 191, "symmetry": "A′", "area_percent_of_strongest": 32, "kinetic_energy_and_motion": "O 91%"}, {"frequency_cm-1": 199, "symmetry": "A″", "area_percent_of_strongest": 5, "kinetic_energy_and_motion": "Ta 45%, O 45%"}, {"frequency_cm-1": 211, "symmetry": "A′", "area_percent_of_strongest": 44, "kinetic_energy_and_motion": "O 82%, Ta 15%"}, {"frequency_cm-1": 231, "symmetry": "A′", "area_percent_of_strongest": 35, "kinetic_energy_and_motion": "O 87%"}, {"frequency_cm-1": 236, "symmetry": "A″", "area_percent_of_strongest": 26, "kinetic_energy_and_motion": "Ta 47%, O 40%"}, {"frequency_cm-1": 253, "symmetry": "A′", "area_percent_of_strongest": 47, "kinetic_energy_and_motion": "Nb 52%, O 27%, Ta 21%"}, {"frequency_cm-1": 263, "symmetry": "A″", "area_percent_of_strongest": 11, "kinetic_energy_and_motion": "Ta 38%, Nb 31%, O 31%"}, {"frequency_cm-1": 283, "symmetry": "A′", "area_percent_of_strongest": 13, "kinetic_energy_and_motion": "O 77%"}, {"frequency_cm-1": 284, "symmetry": "A″", "area_percent_of_strongest": 3, "kinetic_energy_and_motion": "O 75%, Nb 19%"}, {"frequency_cm-1": 312, "symmetry": "A″", "area_percent_of_strongest": 12, "kinetic_energy_and_motion": "O 76%, Nb 23%"}, {"frequency_cm-1": 313, "symmetry": "A′", "area_percent_of_strongest": 18, "kinetic_energy_and_motion": "O 78%, Nb 20%"}, {"frequency_cm-1": 318, "symmetry": "A′", "area_percent_of_strongest": 11, "kinetic_energy_and_motion": "O 96%"}, {"frequency_cm-1": 346, "symmetry": "A′", "area_percent_of_strongest": 16, "kinetic_energy_and_motion": "O 95%"}, {"frequency_cm-1": 351, "symmetry": "A″", "area_percent_of_strongest": 4, "kinetic_energy_and_motion": "O 84%"}, {"frequency_cm-1": 369, "symmetry": "A″", "area_percent_of_strongest": 4, "kinetic_energy_and_motion": "O 81%, Nb 17%"}, {"frequency_cm-1": 396, "symmetry": "A′", "area_percent_of_strongest": 4, "kinetic_energy_and_motion": "O 96%"}, {"frequency_cm-1": 404, "symmetry": "A′", "area_percent_of_strongest": 5, "kinetic_energy_and_motion": "O 62%, Nb 28%"}, {"frequency_cm-1": 409, "symmetry": "A″", "area_percent_of_strongest": 4, "kinetic_energy_and_motion": "O 93%"}, {"frequency_cm-1": 424, "symmetry": "A″", "area_percent_of_strongest": 2, "kinetic_energy_and_motion": "O 89%"}, {"frequency_cm-1": 478, "symmetry": "A′", "area_percent_of_strongest": 100, "kinetic_energy_and_motion": "O 98%; stretches Ta–O"}, {"frequency_cm-1": 515, "symmetry": "A″", "area_percent_of_strongest": 5, "kinetic_energy_and_motion": "O 96%; stretches Ta–O"}, {"frequency_cm-1": 583, "symmetry": "A′", "area_percent_of_strongest": 32, "kinetic_energy_and_motion": "O 87%; stretches Nb–O and Ta–O"}, {"frequency_cm-1": 599, "symmetry": "A′", "area_percent_of_strongest": 27, "kinetic_energy_and_motion": "O 92%; stretches Ta–O and Nb–O"}, {"frequency_cm-1": 610, "symmetry": "A″", "area_percent_of_strongest": 12, "kinetic_energy_and_motion": "O 95%; stretches Nb–O and Ta–O"}, {"frequency_cm-1": 613, "symmetry": "A′", "area_percent_of_strongest": 17, "kinetic_energy_and_motion": "O 92%; stretches Nb–O and Ta–O"}, {"frequency_cm-1": 622, "symmetry": "A″", "area_percent_of_strongest": 3, "kinetic_energy_and_motion": "O 80%, Nb 18%; stretches Nb–O"}, {"frequency_cm-1": 680, "symmetry": "A′", "area_percent_of_strongest": 38, "kinetic_energy_and_motion": "O 92%; stretches Nb–O and Ta–O"}, {"frequency_cm-1": 692, "symmetry": "A″", "area_percent_of_strongest": 5, "kinetic_energy_and_motion": "O 89%; stretches Ta–O and Nb–O"}, {"frequency_cm-1": 886, "symmetry": "A″", "area_percent_of_strongest": 2, "kinetic_energy_and_motion": "O 97%; stretches Ta–O and Nb–O"}, {"frequency_cm-1": 949, "symmetry": "A″", "area_percent_of_strongest": 3, "kinetic_energy_and_motion": "O 96%; stretches Ta–O and Nb–O"}, {"frequency_cm-1": 959, "symmetry": "A′", "area_percent_of_strongest": 22, "kinetic_energy_and_motion": "O 100%; stretches Ta–O and Nb–O"}], "optical_modes_by_where_symmetry_allows_them": {"Raman and infrared": "19A′ + 20A″"}, "mean_electronic_permittivity": 5.09}, "ground_state": {"method": "r²SCAN", "program": "dft", "energy_above_hull_meV_per_atom": 50, "magnetic_order": "none"}, "notes_on_the_results": {"notes": ["In the vibration at 478 cm⁻¹, with the largest move of an atom taken as 0.1 Å, the first-order changes of length include 0.00 to +0.03 Å for Nb–O (1.85 to 1.90 Å long, and changing most at 1.86) and −0.05 to +0.09 Å for Ta–O (1.89 to 2.17 Å long, and changing most at 2.00).", "For the three strongest lines, the sites with at least 15% of the kinetic energy are: O5 (55%) and O1 (17%) in the A′ line at 478 cm⁻¹; O2 (35%), Ta (27%) and O3 (23%) in the A′ line at 156 cm⁻¹; Nb (52%) and Ta (21%) in the A′ line at 253 cm⁻¹. An element's sites are numbered in the structure's order.", "Polar modes are given at their transverse frequencies, with only the Raman area that is scattered within about 15 cm⁻¹ of those. Their longitudinal and oblique waves scatter at other frequencies, up to 1001 cm⁻¹, and are left out of the lines, the total and the shares."]}, "run_times": {"this_property": ["r²SCAN DFPT Γ-point phonons, permittivity and Born charges with their ground state (14 atoms, 60 k-points, further k-points of its own for the field's response): 71 s on 16 vCPUs (Intel Xeon).", "r²SCAN DFPT Raman tensors and χ⁽²⁾ with their ground state (14 atoms, 18 k-points, 100-point k-mesh for the density and further k-points of its own for the field's response): 95 s on 16 vCPUs (Intel Xeon).", "Together these used 44 vCPU-minutes."]}}